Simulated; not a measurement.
{"formula": "CaZrO3", "space_group": "R-3c", "property": "band gap under pressure", "method": {"name": "r²SCAN, from cells of slightly less and more volume with the shape and atoms relaxed, at 0 K", "program": "dft", "known_error": "In our tests of r²SCAN on nine mostly stiff crystals without moments, the gap's dE/d ln V was on average 1.0 eV from the measured one and its dE/dP 7 meV per GPa, though a soft crystal's error per GPa can be many times that."}, "notes": ["The remaining notes are on the crystal's structure and ground state.", "The gap in r²SCAN is typically 20 to 30% too narrow, by our tests."], "caution": "Some of these results are doubtful; see the notes after them.", "structure": {"cell": {"a": 5.706, "c": 13.996}, "sites": [["Ca", "6a", 0, 0, 0.25], ["Zr", "6b", 0, 0, 0], ["O", "18e", 0.4031, 0, 0.25]], "relaxed_in": "r²SCAN", "starting_structure": "a calculated one from the Open Quantum Materials Database"}, "values": {"gap_slope_with_pressure_meV_per_GPa": 3.8, "gap_slope_with_log_volume_eV": -0.62, "least_direct_gap_slope_with_log_volume_eV": -0.62, "hydrostatic_bulk_modulus_GPa": 164}, "measured": ["Measured on CaZrO3 (Pnma): bulk modulus 154 GPa (high-pressure diffraction).", "Measured on CaZrO3 (Pnma): bulk modulus 154 GPa."], "ground_state": {"method": "r²SCAN", "program": "dft", "energy_above_hull_meV_per_atom": 35, "band_gap_eV": 4.47, "magnetic_order": "none"}, "notes_on_the_results": {"notes": ["With 2% less and more volume (steps of 0.02 in ln V), and the shape and atoms relaxed, the pressure changes by +3.41 and −3.16 GPa, which is a bulk modulus of 164 GPa. Each 1% of volume changes a by 0.26% and c by 0.49%.", "The r²SCAN gap changes by +11 meV when squeezed and by −14 meV when stretched, so dE/d ln V is −0.62 eV and dE/dP is 3.8 meV per GPa.", "The gap stays direct, so the least direct gap has nearly the same slope.", "A small strain leads to a lower energy, so the structure may be unstable, and these results are for it with its symmetry kept.", "A slope of under 1 eV in the volume is within the method's error, so even its sign is unsure.", "The remaining notes are on the crystal's structure and ground state.", "The crystal lies 35 meV per atom above another structure of this formula, a measured one (COD 1532747) in space group Pnma."]}, "run_times": {"this_property": ["r²SCAN relaxation in a fixed cell, 5 runs (10 atoms, 7×7×7 k-mesh): from 4 s to 5 s (both of those: 1 step) on 16 vCPUs (AMD EPYC), summing to 23 s.", "r²SCAN single point with band energies, 3 runs (10 atoms, 4×4×4 k-mesh, bands at 35 k-points): 5 to 7 s each on 4 vCPUs, summing to 18 s.", "Together these used 7.3 vCPU-minutes."]}}